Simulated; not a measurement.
{"formula": "TiFeP", "space_group": "P-62m", "property": "orbital make-up of the electronic states", "method": {"name": "r²SCAN, with Löwdin's projections of the states", "program": "our DFT code", "known_error": "In our tests on 61 crystals, our DFT code and VASP agreed within 0.05 eV on a centre and 1 point on a share nine times in ten, but another choice of orbitals often changes a share by 10 to 60% of itself, and typically moves a centre by 0.1 eV, or by 0.3 for an early metal's d and 0.7 for a metal's p."}, "notes": ["Our DFT code projects the states on free atoms' orbitals, made orthogonal by Löwdin's method, and our own script averages over energy, so counts and shares are approximate.", "A shell's centre is the mean energy of the middle 80% of its filled states, over all its element's atoms, and its marks are the means around their 10% and 90% points. Its count includes its share of the bonds, so a formally empty shell has one too.", "Energies are from the Fermi level, and states are counted down to −12 eV, or −17 for Ti 3d and P 3p. A shell may have gaps between its marks, so its centre is a mean and needn't be a level. Weight in a distant band can pull a mark far out, and the centre too.", "Densities of states are of both spins, and are converged to about 5%, except beside narrow peaks and in dips. Those at the Fermi level are averaged over about 0.1 eV, so beside a steep edge they take in its tail.", "The rest of the states lies in shells that aren't named, such as most elements' outer s, or in no orbital, as between the atoms. Most metals' empty p shells aren't projected on, so their neighbours' counts and shares take in part of that weight.", "The remaining notes are on the crystal's structure and ground state.", "r²SCAN can give a metal moments that are too large, or that the real one lacks, and can choose the wrong order."], "caution": "The crystal's structure or ground state is in some doubt; see the notes after the results.", "values": {"filled_shells": {"Ti 3d": {"electrons_per_atom": 3.1, "centre_eV": -2.74, "lower_mark_eV": -6.9, "upper_mark_eV": -0.7}, "Fe 3d": {"electrons_per_atom": 6.9, "centre_eV": -2.56, "lower_mark_eV": -5.1, "upper_mark_eV": -0.9}, "P 3p": {"electrons_per_atom": 3.9, "centre_eV": -5.27, "lower_mark_eV": -7.1, "upper_mark_eV": -2.7}}, "states_at_the_fermi_level_per_eV_per_atom": 0.42, "mean_states_per_eV_per_atom_in_ranges_from_the_fermi_level": {"−1.5 to 0 eV": 0.64, "−0.3 to 0 eV": 0.3, "0 to 0.3 eV": 0.48, "0 to 1.5 eV": 0.84}, "shares_at_the_fermi_level_percent": {"Ti 3d": 52, "Fe 3d": 35, "P 3p": 6, "the rest": 7}, "states_at_the_fermi_level_per_eV_per_atom_of_its_element": {"Ti 3d": 0.66, "Fe 3d": 0.45, "P 3p": 0.073}}, "structure": {"cell": {"a": 6.195, "c": 3.384}, "sites": [["Ti", "3f", 0.4077, 0, 0], ["Fe", "3g", 0.7463, 0, 0.5], ["P", "1a", 0, 0, 0], ["P", "2d", "1/3", "2/3", 0.5]], "relaxed_in": "r²SCAN", "starting_structure": "a calculated one from the Materials Project"}, "ground_state": {"method": "r²SCAN", "program": "our DFT code", "energy_above_hull_meV_per_atom": 0, "magnetic_order": "antiferromagnetic"}, "notes_on_the_results": {"notes": ["Within 1.5 eV of the Fermi level the density of states, per eV and atom and averaged over about 0.1 eV, is highest (1.23) at the upper end of that range. Within 1.5 eV of the Fermi level it is lowest (0.23) at −0.25 eV.", "The remaining notes are on the crystal's structure and ground state.", "An estimate puts this formula's other structure higher. It rests on a stored DFT result in our DFT code's r²SCAN.", "A non-collinear magnetic order, of which none was calculated, is likely to be lower.", "In its magnetic order, a distortion shifts atoms by up to 0.02 Å, which is averaged out in the structure that is given."]}, "run_times": {"this_property": ["Our DFT code, r²SCAN single point with density of states (18 atoms, 264 k-points, 1,254-point k-mesh for the density of states, spin-polarised): 4.2 min on 16 vCPUs (AMD EPYC)."]}}